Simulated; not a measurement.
{"formula": "V3SeTe3", "space_group": "C2/m", "property": "random alloy", "of": {"alloy": "V3(Se1-xTex)4", "x": 0.75}, "method": {"name": "r²SCAN on a special quasirandom cell of 56 atoms, at 0 K and without the entropy of mixing", "program": "The DFT code, and icet 4.0 for the arrangement", "known_error": "We have no test on such alloys, and in our tests on eight alloys of two metals, the mixing energy missed the measured or fitted one by 17 meV per atom on average, and by 48 in Cu–Au."}, "notes": ["In our tests on metals, r²SCAN made strong magnets' moments 14% too large on average, and gave moments to many that have no magnetic order, which can also shift a mixing energy.", "Without a U, r²SCAN's gap in a compound with moments on an open d shell can be several times too narrow, or missing.", "The distances are means over each shared site's 4 or 5 nearest atoms.", "Se is spread evenly over 2 kinds of site, though real atoms may prefer one.", "The formation energy is relative to bcc V, trigonal Te and trigonal Se."], "structure": {"cell": {"a": 14.035, "b": 3.837, "c": 6.789, "beta": 117.64}, "sites": [["V", "2a", 0, 0, 0], ["V", "4i", 0.2548, 0, 0.2885], [{"Se": 0.25, "Te": 0.75}, "4i", 0.1141, 0, 0.4482], [{"Se": 0.25, "Te": 0.75}, "4i", 0.365, 0, 0.0281]], "relaxed_in": "r²SCAN", "starting_structure": "one between the relaxed V3Se4 and V3Te4, both begun in the structure of V3Se4, which is a measured one from the Crystallography Open Database"}, "values": {"mixing_energy_meV_per_atom": 21.6, "interaction_parameter_eV_per_shared_site": 0.201, "formation_energy_eV_per_atom": -0.686, "net_spin_moment_μB_per_atom": null, "mean_sizes_of_spin_moments_in_atomic_spheres_μB": {"V": 2.06}, "density_g_per_cm3": 6.3, "volume_Å3_per_atom": 23.13, "volume_above_vegards_law_percent": -0.1, "mean_nearest_neighbour_distances_Å": {"V–Se": 2.63, "V–Te": 2.78}}, "ground_state": {"method": "r²SCAN", "program": "dft", "energy_above_hull_meV_per_atom": 30}, "notes_on_the_results": {"notes": ["Among measured and predicted phases the hull is of V3Te4 (C2/m), VSe (P6_3/mmc) and VTe2 (Pa-3), and lies 8 meV per atom below the end members in this structure, from which the mixing energy is taken.", "The mixing energy takes the end members on the cell's own k-points, and would be 21.5 meV per atom with them on their usual meshes. In our tests on small cells of metals, the k-points left errors of up to 4 meV per atom in the mixing energy.", "The cell's spins were started in the antiferromagnetic order that was found for V3Se4. Another cell, which was started in V3Te4's order, gave a mixing energy of 22.0 meV per atom, at x = 0.75. No other start was tried, so a lower state may exist, and a real alloy's spins may be disordered. The mixing energy is taken from each end member's own lowest state, which for V3Te4 is ferromagnetic.", "The cell's net moment of 0.01 μB per atom doesn't count as a value, since it depends on how this one arrangement shares the atoms between the two directions of spin.", "The structure is the supercell's average, in V3Se4's symmetry, and the atoms lie up to 0.22 Å from its sites. A learned potential took the relaxation's first steps, and DFT finished it."]}, "run_times": {"this_property": ["r²SCAN single point, 2 runs (7 atoms): 8 s (80 k-points, spin-polarised) and 12 s (384 k-points, light settings) on 4 vCPUs (AMD EPYC).", "r²SCAN single point, 33 runs (spin-polarised): from 5 s (7 atoms, 384 k-points, light settings) to 42 s (14 atoms, 480 k-points) on 16 vCPUs (AMD EPYC), summing to 7.0 min.", "r²SCAN relaxation, 8 runs (spin-polarised): from 10 s (7 atoms, 288 k-points, 2 steps) to 40 s (14 atoms, 180 k-points, 7 steps) on 16 vCPUs (AMD EPYC), summing to 3.1 min.", "r²SCAN single point with band energies, 3 runs (14 atoms, 480 k-points, spin-polarised): from 37 s (bands at 30 k-points) to 86 s (bands at 484 k-points) on 16 vCPUs (AMD EPYC), summing to 2.7 min.", "The learned potential PET-OMat, first guess at the structure, which DFT may not use (7 atoms): 7 s on 4 vCPUs (Intel Xeon).", "r²SCAN single point, 2 runs (7 atoms): 16 s (60 k-points, spin-polarised) and 18 s (288 k-points, light settings) on 4 vCPUs (Intel Xeon).", "r²SCAN single point, 29 runs (spin-polarised): from 6 s (14 atoms, 144 k-points, light settings) to 7.0 min (56 atoms, 80 k-points) on 16 vCPUs, summing to 24 min.", "r²SCAN relaxation, 7 runs (spin-polarised): from 23 s (7 atoms, 240 k-points, 6 steps) to 12 min (56 atoms, 36 k-points, 6 steps) on 16 vCPUs, summing to 28 min.", "r²SCAN single point with band energies (7 atoms, 640 k-points, bands at 372 k-points, spin-polarised): 45 s on 16 vCPUs (Intel Xeon).", "The learned potential PET-OMat, relaxations of the shaken end members, with the choice of their supercell, 2 runs: 45 s (56 atoms) and 51 s (63 atoms) on 4 vCPUs (AMD EPYC).", "icet and the learned potential PET-OMat, search for a special quasirandom structure, and its relaxation to start DFT from, 2 runs: 89 s (56 atoms) and 92 s (63 atoms) on 4 vCPUs (AMD EPYC).", "r²SCAN relaxation, unconverged (63 atoms, 32 k-points, spin-polarised, 6 steps): 7.9 min on 16 vCPUs (AMD EPYC).", "Together these used 20 vCPU-hours.", "Its runs, timed or not, include those on its pure end members."]}}